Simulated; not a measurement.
{"formula": "CaAu2ZnAl", "space_group": "I-4m2", "property": "Mössbauer parameters", "of": {"nucleus": "197Au"}, "method": {"name": "r²SCAN", "program": "dft", "known_error": "Those of linear gold(I) were 11 to 38% too small, and those of square-planar gold(III) up to 1.9 mm/s off, most of all where the measured one is near zero."}, "notes": ["Spin–orbit coupling is left out, which can move the gradients at and beside Au. In our tests it moved some heavy elements' by next to nothing, and Bi's in Bi₂Se₃ by over half.", "The line was fitted to shifts from −1.47 to +2.45 mm/s, so one outside that range may be further off."], "structure": {"cell": {"a": 4.131, "c": 11.777}, "sites": [["Ca", "2a", 0, 0, 0], ["Au", "4e", 0, 0, 0.3829], ["Zn", "2c", 0, 0.5, 0.25], ["Al", "2d", 0, 0.5, 0.75]], "relaxed_in": "r²SCAN", "starting_structure": "a calculated one from the Alexandria database"}, "values": {"sites": {"Au": {"isomer_shift_mm_per_s": null, "quadrupole_splitting_mm_per_s": -1.55, "Vzz_1e21_V_per_m2": -14.1, "asymmetry": 0.51, "Vzz_axis": "along c (towards a neighbouring Au)"}}}, "ground_state": {"method": "r²SCAN", "program": "dft", "energy_above_hull_meV_per_atom": 13, "magnetic_order": "none"}, "notes_on_the_results": {"notes": ["The parameters are for atoms at rest. Velocities are for the γ ray of 77.3 keV. The splitting has the sign of eQVzz, for the ground level's tabulated quadrupole moment Q of +547 mb (Stone, IAEA, INDC(NDS)-0833, 2021).", "At Au the isomer shift comes out as +5.33 mm/s.", "By Löwdin's projections in the DFT code, Au's d orbitals hold 9.67 electrons, and dxy + dx²−y² − (dxz + dyz)/2 − dz² is +0.01, with z along the axis of Vzz. These counts move charge from anions to cations, so they compare only between sites with like neighbours, and to about 0.03 electron. A positive imbalance makes Vzz more positive, but uneven p orbitals, which aren't counted, often outweigh it.", "The isomer shift is against a source in Pt, from the density at the nucleus by a straight line that is fitted to the measured shifts of 12 sites. It misses those by nearly a fifth of their range, so the shift isn't given as a value."]}, "run_times": {"this_property": ["r²SCAN single point with electric field gradients (5 atoms, 4,000 k-points): 72 s on 4 vCPUs (Intel Xeon).", "r²SCAN single point with electric field gradients on a coarser k-mesh as a check (5 atoms, 1,944 k-points): 30 s on 4 vCPUs (Intel Xeon).", "r²SCAN single point (5 atoms, 864 k-points): 20 s on 4 vCPUs (AMD EPYC).", "Together these used 8.1 vCPU-minutes."]}}